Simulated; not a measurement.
{"formula": "HfCoPtIn", "space_group": "F-43m", "property": "altermagnetism and spin splitting", "method": {"name": "r²SCAN", "program": "dft", "known_error": "Its classing of a given order agreed with a second analysis for all 137 antiferromagnets in our tests, so it is as sure as the calculated order and structure."}, "notes": ["These values belong to the calculated collinear order, which may well not be the real one, and another order would have others.", "The values leave out spin–orbit coupling.", "The remaining notes are on the crystal's structure and ground state.", "r²SCAN puts the magnetic metals Cr, Fe and Co too low in energy beside many of their compounds, so one that has been made can seem unstable, most of all where that element is among its competing phases.", "r²SCAN can give a metal moments that are too large, or that the real one lacks, and can choose the wrong order."], "caution": "The crystal's structure or ground state is in some doubt; see the notes after the results.", "structure": {"cell": {"a": 6.448}, "sites": [["Hf", "4a", 0, 0, 0], ["Co", "4c", 0.25, 0.25, 0.25], ["Pt", "4d", 0.75, 0.75, 0.75], ["In", "4b", 0.5, 0.5, 0.5]], "relaxed_in": "r²SCAN", "starting_structure": "a calculated one from the Alexandria database"}, "values": {"is_altermagnet": false, "largest_spin_moment_within_a_sphere_μB": 1.74}, "ground_state": {"method": "r²SCAN", "program": "dft", "energy_above_hull_meV_per_atom": 20, "magnetic_order": "antiferromagnetic", "kind_of_order_is_decided_in_this_method": false}, "notes_on_the_results": {"notes": ["In the calculated order, spins are opposed in 2/3 of the Co–Co pairs at 4.56 Å and in 1/3 at 6.45 Å. The real crystal's pattern can be another.", "It isn't an altermagnet, since a translation takes one spin's atoms to the other's, which makes the two spins' bands the same at every k-point. None of the orders that were searched is one.", "The remaining notes are on the crystal's structure and ground state.", "The magnetic order is undecided, since the lowest states are too close to rank with confidence.", "In its magnetic order, a distortion strains the crystal by up to 1.6%, which is averaged out in the structure that is given."]}}